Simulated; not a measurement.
{"formula": "BaIn4", "space_group": "I4/mmm", "property": "orbital make-up of the electronic states", "method": {"name": "r²SCAN, with Löwdin's projections of the states", "program": "our DFT code", "known_error": "In our tests on 61 crystals, our DFT code and VASP agreed within 0.05 eV on a centre and 1 point on a share nine times in ten, but another choice of orbitals often changes a share by 10 to 60% of itself, and typically moves a centre by 0.1 eV, or by 0.3 for an early metal's d and 0.7 for a metal's p."}, "notes": ["Our DFT code projects the states on free atoms' orbitals, made orthogonal by Löwdin's method, and our own script averages over energy, so counts and shares are approximate.", "A shell's centre is the mean energy of the middle 80% of its filled states, over all its element's atoms, and its marks are the means around their 10% and 90% points. Its count includes its share of the bonds, so a formally empty shell has one too.", "Energies are from the Fermi level, and states are counted down to −17 eV. A shell may have gaps between its marks, so its centre is a mean and needn't be a level. Weight in a distant band can pull a mark far out, and the centre too.", "Densities of states are of both spins, and are converged to about 5%, except beside narrow peaks and in dips. Those at the Fermi level are averaged over about 0.1 eV, so beside a steep edge they take in its tail.", "The rest of the states lies in shells that aren't named, such as most elements' outer s, or in no orbital, as between the atoms. Most metals' empty p shells aren't projected on, so their neighbours' counts and shares take in part of that weight.", "The empty d shell of Ba is projected on for the shares, and not for the counts.", "The d shell of Ba is wide enough to take in part of the neighbours' states, so its weight at the Fermi level can be too high.", "These states are calculated without spin–orbit coupling, which would split Ba 5p and In 5p."], "caution": "The crystal's structure or ground state is in some doubt; see the notes after the results.", "values": {"filled_shells": {"Ba 5p": {"electrons_per_atom": 6.0, "centre_eV": -14.39, "lower_mark_eV": -14.5, "upper_mark_eV": -14.3}, "In 5s": {"electrons_per_atom": 1.1, "centre_eV": -5.75, "lower_mark_eV": -8.5, "upper_mark_eV": -2.2}, "In 5p": {"electrons_per_atom": 2.2, "centre_eV": -2.92, "lower_mark_eV": -7.5, "upper_mark_eV": -0.7}}, "states_at_the_fermi_level_per_eV_per_atom": 0.19, "mean_states_per_eV_per_atom_in_ranges_from_the_fermi_level": {"−1.5 to 0 eV": 0.41, "−0.3 to 0 eV": 0.25, "0 to 0.3 eV": 0.23, "0 to 1.5 eV": 0.45}, "shares_at_the_fermi_level_percent": {"In 5p": 66, "Ba 5d": 17, "In 5s": 13, "the rest": 3}, "states_at_the_fermi_level_per_eV_per_atom_of_its_element": {"Ba 5d": 0.16, "In 5s": 0.031, "In 5p": 0.16}}, "structure": {"cell": {"a": 5.005, "c": 12.104}, "sites": [["Ba", "2a", 0, 0, 0], ["In", "4d", 0, 0.5, 0.25], ["In", "4e", 0, 0, 0.3828]], "relaxed_in": "r²SCAN", "starting_structure": "a calculated one from the Materials Project"}, "ground_state": {"method": "r²SCAN", "program": "our DFT code", "energy_above_hull_meV_per_atom": 0, "magnetic_order": "none"}, "notes_on_the_results": {"notes": ["Within 1.5 eV of the Fermi level the density of states, per eV and atom and averaged over about 0.1 eV, is highest (0.71) at +1.20 eV. Within 1.5 eV of the Fermi level it is lowest (0.19) at the Fermi level.", "The remaining notes are on the crystal's structure and ground state.", "Learned potentials relaxed some other structures of this formula and put them higher, and DFT didn't calculate them, so one may still be lower."]}, "run_times": {"this_property": ["Our DFT code, r²SCAN single point with density of states, 2 runs (5 atoms, 8×8×8 k-mesh, 14×14×14 k-mesh for the density of states): 19 to 43 s each on 4 vCPUs.", "Of these, the runs added for the analysis of the shells used 2.9 vCPU-minutes.", "Of these, the runs added for the analysis of the Fermi level used 76 vCPU-seconds."]}}